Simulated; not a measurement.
{"formula": "C18H13N3O3", "space_group": "P-1", "property": "orbital make-up of the electronic states", "method": {"name": "r²SCAN+rVV10, with Löwdin's projections of the states", "program": "our DFT code", "known_error": "In our tests on 61 crystals, our DFT code and VASP agreed within 0.05 eV on a centre and 1 point on a share nine times in ten, but another choice of orbitals often changes a share by 10 to 60% of itself, and typically moves a centre by 0.1 eV, or by 0.3 for an early metal's d and 0.7 for a metal's p."}, "notes": ["Our DFT code projects the states on free atoms' orbitals, made orthogonal by Löwdin's method, and our own script averages over energy, so counts and shares are approximate.", "A shell's centre is the mean energy of the middle 80% of its filled states, over all its element's atoms, and its marks are the means around their 10% and 90% points. Its count includes its share of the bonds, so a formally empty shell has one too.", "Energies are from the valence-band top, and states are counted down to −12 eV. A shell may have gaps between its marks, so its centre is a mean and needn't be a level. Weight in a distant band can pull a mark far out, and the centre too.", "The shares of the highest filled and the lowest empty state are means over any states that are degenerate with them. Those within 0.3 eV can differ, since a flatter band nearby can outweigh that state.", "The rest of the states lies in shells that aren't named, such as most elements' outer s, or in no orbital, as between the atoms."], "caution": "Some of these results are doubtful; see the notes after them.", "values": {"filled_shells": {"C 2p": {"electrons_per_atom": 2.7, "centre_eV": -5.32, "lower_mark_eV": -9.9, "upper_mark_eV": -1.6}, "H 1s": {"electrons_per_atom": 0.7, "centre_eV": -6.43, "lower_mark_eV": -10.4, "upper_mark_eV": -3.4}, "O 2p": {"electrons_per_atom": 4.4, "centre_eV": -4.63, "lower_mark_eV": -9.2, "upper_mark_eV": -2.0}, "N 2p": {"electrons_per_atom": 2.8, "centre_eV": -5.53, "lower_mark_eV": -9.2, "upper_mark_eV": -1.0}}, "shares_within_0.3_eV_of_the_valence_band_top_percent": {"C 2p": 77, "N 2p": 14, "O 2p": 8, "the rest": 1}, "shares_within_0.3_eV_of_the_conduction_band_bottom_percent": {"C 2p": 42, "O 2p": 31, "N 2p": 24, "the rest": 2}, "shares_of_the_highest_filled_state_percent": {"C 2p": 77, "N 2p": 16, "O 2p": 6, "the rest": 1}, "shares_of_the_lowest_empty_state_percent": {"C 2p": 42, "O 2p": 32, "N 2p": 24, "the rest": 2}}, "structure": {"cell": {"a": 7.01, "b": 7.857, "c": 14.589, "alpha": 80.85, "beta": 85.69, "gamma": 62.08}, "sites": [["C", "2i", 0.1545, 0.0743, 0.2331], ["C", "2i", 0.1647, 0.9347, 0.1802], ["C", "2i", 0.1746, 0.0312, 0.3275], ["C", "2i", 0.1992, 0.7487, 0.2232], ["C", "2i", 0.2025, 0.8488, 0.3748], ["C", "2i", 0.2119, 0.7058, 0.3229], ["C", "2i", 0.2189, 0.8087, 0.4724], ["C", "2i", 0.2263, 0.6055, 0.1674], ["C", "2i", 0.2306, 0.5293, 0.3726], ["C", "2i", 0.2357, 0.6357, 0.5186], ["C", "2i", 0.2475, 0.5282, 0.9444], ["C", "2i", 0.2402, 0.4958, 0.4682], ["C", "2i", 0.2669, 0.4305, 0.7905], ["C", "2i", 0.2742, 0.3833, 0.8876], ["C", "2i", 0.2878, 0.2962, 0.7346], ["C", "2i", 0.3054, 0.1975, 0.9276], ["C", "2i", 0.3189, 0.1135, 0.7765], ["C", "2i", 0.3289, 0.0617, 0.8725], ["H", "2i", 0.1334, 0.2131, 0.196], ["H", "2i", 0.1628, 0.8665, 0.0613], ["H", "2i", 0.1683, 0.1372, 0.3688], ["H", "2i", 0.2187, 0.9162, 0.5106], ["H", "2i", 0.2242, 0.6704, 0.9096], ["H", "2i", 0.2391, 0.4166, 0.3359], ["H", "2i", 0.2608, 0.4591, 0.199], ["H", "2i", 0.2509, 0.6072, 0.5935], ["H", "2i", 0.248, 0.5725, 0.7596], ["H", "2i", 0.2548, 0.3582, 0.5041], ["H", "2i", 0.2833, 0.3282, 0.6598], ["H", "2i", 0.3077, 0.1623, 1.0023], ["H", "2i", 0.3557, 0.917, 0.9024], ["O", "2i", 0.1414, 0.986, 0.0887], ["O", "2i", 0.3396, 0.0185, 0.6329], ["O", "2i", 0.3745, 0.8092, 0.7551], ["N", "2i", 0.2178, 0.6439, 0.077], ["N", "2i", 0.2493, 0.4907, 0.0338], ["N", "2i", 0.3452, 0.9715, 0.7174]], "relaxed_in": "r²SCAN+rVV10", "starting_structure": "a measured one from the Crystallography Open Database"}, "ground_state": {"method": "r²SCAN+rVV10", "program": "our DFT code", "energy_above_hull_meV_per_atom": 329, "magnetic_order": "none"}, "notes_on_the_results": {"notes": ["What a shell has below the lowest energy that is counted, as in the 2s bands of N, O and F, is left out, so its count can be short. That limit may run through a band here, so the marks and centres of H 1s may depend on it.", "The remaining notes are on the crystal's structure and ground state.", "Its volume ends 8% smaller than in the measured structure from which it began. The calculation leaves out thermal and zero-point expansion.", "In our tests on crystals of molecules, so narrow a gap in r²SCAN+rVV10 was typically 25 to 40% narrower than HSE06's, which may itself be too narrow."]}, "run_times": {"this_property": ["Our DFT code, r²SCAN+rVV10 single point with density of states (74 atoms, 48 k-points, 288-point k-mesh for the density of states): 5.2 min on 16 vCPUs (Intel Xeon)."]}}